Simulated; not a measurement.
{"formula": "GeTe", "space_group": "R3m", "property": "lattice thermal conductivity", "of": {"temperature_K": 600}, "method": {"name": "the phonons' Boltzmann equation with three-phonon, four-phonon and isotope scattering, and wave-like tunnelling between branches, on forces from r²SCAN+rVV10", "program": "The DFT code, phono3py 4.13 and FourPhonon 1.3, with our own scripts for the force constants", "known_error": "In our tests near 300 K, some in PBEsol, crystals that were too anharmonic for this method or had imaginary modes came out at 0.3 to 4 times the measured value."}, "notes": ["Wavevectors q are in the reciprocal axes of the conventional cell.", "The values leave out spin–orbit coupling.", "The remaining notes are on the crystal's structure and ground state.", "A real form can lie above another if it is made at high pressure or temperature. DFT can also misrank two forms, as r²SCAN puts rutile above anatase, and hcp Co above bcc.", "Without spin–orbit coupling, a narrow gap in r²SCAN+rVV10 of a compound of Sb, Te, Hg or Tl can be too wide as well as too narrow."], "caution": "Some of these results are doubtful; see the notes after them.", "values": {"conductivity_W_per_m_K": null}, "structure": {"cell": {"a": 4.172, "c": 10.811}, "sites": [["Ge", "3a", 0, 0, 0], ["Te", "3a", 0, 0, 0.4677]], "relaxed_in": "r²SCAN+rVV10", "starting_structure": "a calculated one from the Materials Project"}, "ground_state": {"method": "r²SCAN+rVV10", "program": "dft", "energy_above_hull_meV_per_atom": 24, "magnetic_order": "none"}, "notes_on_the_results": {"notes": ["The conductivity isn't settled at 600 K, since in displacements as large as thermal motion's the cubic forces are 31.6% of the harmonic ones, and we trust this perturbation theory only up to 30%. The fitted force constants give no imaginary phonon.", "The solution itself came to 1.79 W/(m K), as a mean over directions. That and the figures below may be far off, and count as no values. In our tests, crystals that were too anharmonic mostly came out at 0.4 to 0.9 times their measured conductivities, but CuI at 4 times. The force constants were fitted to the forces in 104 randomly displaced supercells, with Born charges found by perturbation theory with r²SCAN.", "By direction, the solution came to 2.07 W/(m K) in the plane of a and b, and 1.23 along c.", "The heat capacity is 1.52 MJ/(m³ K). In displacements as large as classical thermal motion's, the cubic forces are 32% of the harmonic ones. The strongest bonds set that figure, which says little of a loosely held atom. Over all the modes, most of which carry little heat, the phonons' widths are on average 3.9% of their frequencies, and would be 2.3% without four-phonon scattering. Four-phonon collisions make 24% of the scattering of those that carry the heat.", "Half of the heat is carried by phonons below 54 cm⁻¹, and nine tenths below 124, in a spectrum that reaches 185. Half is carried by free paths of over 6.5 nm, in modes that hold 5.8% of the heat capacity. Half is carried by phonons that are faster than 1.7 km/s, and half by those that live longer than 3.6 ps. These medians follow whichever modes still carry the heat, so more scattering can raise them.", "By frequency, in steps of 20 cm⁻¹ from zero, the shares of the heat are 9, 20, 30, 22, 6, 2, 6 and 3%, with 3% above 160. By branch, counted from the lowest at each wavevector, they are 32, 30, 25, 5, 3 and 5%.", "These are the 8 modes with the largest shares of the heat on this mesh of 11,907 wavevectors, each with its number of equivalent wavevectors, its frequency, speed and lifetime, and their joint share: branch 3 at q = (1/21, 0, 0), ×6, 18 cm⁻¹, 4.3 km/s, 13 ps, 1.1%; branch 2 at q = (1/21, 0, 0), ×6, 10 cm⁻¹, 2.5 km/s, 28 ps, 0.8%; branch 3 at q = (1/21, 1/21, 1/9), ×12, 34 cm⁻¹, 4.1 km/s, 8.1 ps, 0.8%; branch 3 at q = (0, 0, 1/9), ×2, 10 cm⁻¹, 2.8 km/s, 86 ps, 0.8%; branch 1 at q = (1/21, 0, 0), ×6, 10 cm⁻¹, 2.6 km/s, 25 ps, 0.8%; branch 3 at q = (1/21, 1/21, 0), ×6, 30 cm⁻¹, 3.8 km/s, 16 ps, 0.7%; branch 3 at q = (1/21, 0, 1/9), ×6, 19 cm⁻¹, 3.4 km/s, 18 ps, 0.7%; branch 1 at q = (0, 1/21, 1/9), ×6, 9 cm⁻¹, 1.8 km/s, 52 ps, 0.6%. The modes nearest Γ also stand for the longer waves that the mesh misses, so their shares, and those of the lowest frequencies, depend on the mesh. The four-phonon rates are sampled at random, so the lifetime and share of a mode that is scattered mostly that way can be far off.", "It would be 42% higher without four-phonon scattering, 1% higher with one isotope of each element, and 5% lower by relaxation times, which treat every collision as resisting the flow. Tunnelling between modes gives 5% of it, or 0.10 W/(m K), which is left out of the shares of the heat above. Tunnelling isn't calculated again for any figure in grains, with one isotope or without four-phonon scattering. Our own correction for the longest sound waves, which phono3py's mesh samples poorly, gives 3% of the conductivity. In grains of 100 nm, whose walls scatter every phonon, it is 1.62 W/(m K), or 91% as much.", "A separate calculation of its harmonic spectrum, by frozen waves, found no imaginary mode at its own wavevectors.", "The remaining notes are on the crystal's structure and ground state.", "The crystal lies 24 meV per atom above another structure of this formula, one from Alexandria in space group R-3m, whose strongest bonds, judged by their lengths, form layers."]}, "run_times": {"this_property": ["Drawing of randomly displaced supercells: 1 s on 4 vCPUs (AMD EPYC).", "r²SCAN+rVV10 single point, 108 runs: from 18 s (18 atoms, 36 k-points) to 98 s (26 atoms, 32 k-points) on 16 vCPUs, summing to 81 min.", "r²SCAN DFPT permittivity and Born charges with their ground state (2 atoms, 9×9×9 k-mesh, 12×12×12 k-mesh for the field's response in a reduced basis): 2.2 min on 4 vCPUs (AMD EPYC).", "phono3py and FourPhonon, phonon Boltzmann transport with three-phonon scattering and randomly sampled four-phonon processes, after a fit of force constants to given forces (2 atoms, 11,907 three-phonon q-points): 9.8 min on 16 vCPUs (AMD EPYC).", "Together these used 24 vCPU-hours."]}}